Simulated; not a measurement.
{"formula": "Yb2Ti(BO3)2", "space_group": "C2/m", "property": "altermagnetism and spin splitting", "method": {"name": "r²SCAN+U (U = 1.4 eV on Ti)", "program": "dft", "known_error": "Its classing of a given order agreed with a second analysis for all 137 antiferromagnets in our tests, so it is as sure as the calculated order and structure."}, "notes": ["The values leave out spin–orbit coupling.", "The remaining notes are on the crystal's structure and ground state.", "r²SCAN binds trivalent Yb too weakly, by about 0.6 eV for each Yb atom beyond its usual error, and divalent YbCl₂ by 0.4, in our tests against measurement.", "r²SCAN puts ytterbium's filled 4f states too high, so the real gap may be much wider than r²SCAN's.", "With spin–orbit coupling a gap in r²SCAN+U is usually too narrow, so it needn't be nearer the real one than the gap without.", "r²SCAN+U can choose the wrong magnetic order, or give one to a crystal that really has none."], "structure": {"cell": {"a": 8.769, "b": 5.054, "c": 6.178, "beta": 119.15}, "sites": [["Yb", "4i", 0.2059, 0, 0.6861], ["Ti", "2a", 0, 0, 0], ["B", "4i", 0.4523, 0, 0.2476], ["O", "4i", 0.274, 0, 0.1363], ["O", "8j", 0.0462, 0.2653, 0.3083]], "relaxed_in": "r²SCAN+U (U = 1.4 eV on Ti)", "starting_structure": "a calculated one from the Open Quantum Materials Database"}, "values": {"is_altermagnet": false, "largest_spin_moment_within_a_sphere_μB": 1.28}, "ground_state": {"method": "r²SCAN+U", "program": "dft", "energy_above_hull_meV_per_atom": 135, "magnetic_order": "antiferromagnetic"}, "notes_on_the_results": {"notes": ["In the calculated order, spins are opposed in 2/3 of the Ti–Ti pairs at 5.06 Å and in half at 6.11 Å. The real crystal's pattern can be another.", "It isn't an altermagnet, since a translation takes one spin's atoms to the other's, which makes the two spins' bands the same at every k-point. None of the orders that were searched is one.", "The remaining notes are on the crystal's structure and ground state.", "The crystal's relaxation began in space group P-1 with 11 atoms in the primitive cell, and ended within 0.03 Å of the higher symmetry of space group C2/m."]}}